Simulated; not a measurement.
{"property": "how strain changes a hop's barrier", "host": "monoclinic HfO2", "formula": "HfO2", "defect": "an interstitial Pd", "symbol": "Pd_i", "method": "Plane-wave PAW DFT, in a supercell of 144 sites with one k-point away from Γ, Gaussian smearing of 0.01 eV and no symmetry, at 0 K and without vibrations, dispersion or spin–orbit coupling. The starts are the lowest form and the highest saddle of the lowest path for long-range travel that a search with elastic bands had found in r²SCAN, without strain and with an older build. r²SCAN relaxed the atoms to 0.005 eV/Å without strain, and to 0.01 at each strain of the series. The saddle, to twice those forces, came from a minimum-mode search that tested its curvature and order once but not its ends, and was mostly followed by relaxations across that mode and our own Newton steps along it. HSE06 and PBEsol each moved the atoms again, without strain. Each method has its own lattice and elastic constants, and its cutoff's middle is 570 eV in r²SCAN, 510 eV in HSE06 and 510 eV in PBEsol. Each relaxed cell was searched for lower electronic states. A strained one starts from the unstrained structure and magnetic order, so another form may come lower under strain. Dipoles come from the stress less the perfect supercell's, averaged over the defect's own symmetry. Charged formation energies have Kumagai and Oba's correction, with r²SCAN's static permittivity and its slope in the strain. Their dipoles take the band edge's own slope, in place of the program's estimated offset. A barrier is a plain difference of energies.", "known_error": "This kind missed its check against measurements. The main methods missed five measured migration volumes, all small, by 93% of their mean size on average. Only one was in a host with a gap, germanium, where r²SCAN has the right sign but over twice the size. No saddle's anisotropy was checked. A migration volume can depend on the supercell's size, mostly in oxides and Ge. In r²SCAN a larger supercell changed 13 of 77 migration volumes by over 10% and 0.5 Å³, with a median of 19% among those. Ten of them were among the 32 in oxides, and two among the five in Ge.", "definitions": "Strain and stress are positive in tension. The conventional cell's a lies along x and its b in the plane of x and y, and tensors are listed as xx, yy, zz, yz, xz and xy. The elastic dipole is minus the formation energy's slope in the strain, with the atoms' chemical potentials fixed. The relaxation volume is that energy's slope in the pressure, where 1 Å³ is 6.24 meV/GPa. It's the crystal's change of volume at a fixed number of sites. An atom's listed neighbours are only its nearest, and may leave out bonds that are over about a tenth longer. A charged defect's values depend on where its electrons go, and have the Fermi level tied to the valence band's top unless they name the conduction band. Where a strain splits either edge, dipoles and slopes take its mean. The barrier is the saddle's energy over the lowest form's, which needn't lie beside it, and leaves out the defect's formation. The migration dipole is the saddle's less the mean over the lowest form's orientations, and a positive migration volume means that pressure raises the barrier. Under biaxial strain the crystal is a film on the named plane with a free face, and under uniaxial stress a bar along the named direction with free sides, both by linear elasticity.", "notes": ["This charge needn't be the stable one at a given Fermi level.", "The series changes the barrier by more than the margin at which the search met another saddle on this path and another path's top. No such rival was strained, so at the larger strains this needn't be the barrier to travel.", "Without strain, one such path runs only within one plane, or any equivalent one, and the search found none as low that spreads further.", "The series has no value for the saddle at a biaxial strain of +2%, since its run didn't finish."], "host_crystal": {"space_group": "P2_1/c", "a_b_c_Å": {"r²SCAN": [5.113, 5.182, 5.295], "HSE06": [5.127, 5.174, 5.302], "PBEsol": [5.096, 5.177, 5.271]}, "β_in_r²SCAN_degrees": 99.5, "volume_per_atom_Å3": {"r²SCAN": 11.53, "HSE06": 11.56, "PBEsol": 11.43}, "bulk_modulus_GPa": {"r²SCAN": 195, "HSE06": 209, "PBEsol": 185}, "elastic_constants_in_r²SCAN_GPa": {"C11": 346, "C12": 180, "C13": 97, "C15": 48, "C22": 431, "C23": 173, "C25": -9, "C33": 280, "C35": 8, "C44": 96, "C46": -11, "C55": 100, "C66": 142}, "band_gap_eV": {"r²SCAN": 4.59, "HSE06": 5.72, "PBEsol": 3.97}, "gap_under_pressure_meV_per_GPa": {"r²SCAN": 5.4, "HSE06": 0.4, "PBEsol": 9.3}}, "lowest_form": {"charge": 2, "net_spin_μB": 0, "structure_in_r²SCAN": {"point_group_within_0.1_Å": "-1", "in_words": "One Pd lies between the sites, with 4 O at 1.99 Å and 2 Hf at 2.57 Å. The host's other largest moves are Hf by 0.31 Å and Hf by 0.31 Å.", "nearest_atoms_Å": ["Pd 0.00 0.00 0.00", "O 0.52 1.72 -0.86", "O 0.04 -0.89 -1.78", "O -0.52 -1.72 0.86", "O -0.04 0.90 1.78", "Hf -1.93 -0.21 1.68", "Hf 1.93 0.21 -1.68"]}, "Bader_charges_and_volumes_in_r²SCAN": "Pd +0.77 e and 12.8 Å³; the perfect host's Hf +2.73 e and 9.8 Å³; the perfect host's O -1.36 e and 12.4 Å³", "elastic_dipole_eV": {"r²SCAN": [13.1, 16.4, 10.8, 0.1, -4.7, 0.1], "HSE06": [13.3, 16.3, 11.8, -0.1, -5.1, 0.4], "PBEsol": [11.9, 15.1, 9.4, 0.1, -4.3, 0.0]}, "relaxation_volume_Å3": {"r²SCAN": 10.9, "HSE06": 10.7, "PBEsol": 10.4}, "relaxation_volume_with_the_Fermi_level_at_the_conduction_band_Å3": {"r²SCAN": 12.6, "HSE06": 10.8, "PBEsol": 13.4}}, "saddle": {"charge": 2, "net_spin_μB": 0, "structure_in_r²SCAN": {"point_group_within_0.1_Å": "1", "in_words": "One Pd lies between the sites, with 3 O at 1.96 to 2.02 Å and 3 Hf at 2.50 to 2.71 Å. The host's other largest moves are Hf by 0.91 Å, O by 0.63 Å, O by 0.50 Å and O by 0.44 Å.", "nearest_atoms_Å": ["Pd 0.00 0.00 0.00", "O 1.48 0.51 -1.17", "O 0.70 0.94 1.60", "O -1.79 0.32 0.88", "Hf 0.37 2.33 -0.81", "Hf -0.56 -0.55 2.52", "Hf -2.44 -0.97 -0.69", "O 1.74 3.11 0.29", "O 1.77 3.26 -2.29"]}, "Bader_charges_and_volumes_in_r²SCAN": "Pd +0.73 e and 12.7 Å³", "elastic_dipole_eV": {"r²SCAN": [24.1, 16.7, 38.0, -8.6, 3.9, 3.6], "HSE06": [23.2, 16.3, 37.5, -9.3, 4.1, 4.1], "PBEsol": [22.9, 17.3, 35.5, -8.1, 3.8, 3.6]}, "relaxation_volume_Å3": {"r²SCAN": 24.6, "HSE06": 21.8, "PBEsol": 24.2}, "relaxation_volume_with_the_Fermi_level_at_the_conduction_band_Å3": {"r²SCAN": 26.3, "HSE06": 21.9, "PBEsol": 27.2}}, "hop": {"largest_moves_between_its_ends": "Hf by (1.1, 0.3, -1.4) Å and Pd by (-0.6, 1.4, -0.1) Å", "barrier_eV": {"r²SCAN": 3.71, "HSE06": 3.73, "PBEsol": 3.66}, "migration_dipole_eV": {"r²SCAN": [11.0, 0.4, 27.2, -8.6, 8.7, 3.6], "HSE06": [9.9, 0.1, 25.7, -9.3, 9.1, 4.1], "PBEsol": [11.0, 2.2, 26.1, -8.1, 8.1, 3.6]}, "migration_volume_Å3": {"r²SCAN": 13.7, "HSE06": 11.2, "PBEsol": 13.8}, "slopes_of_the_barrier": {"meV_per_%_of_biaxial_strain": {"(0 0 1)": {"r²SCAN": 172, "HSE06": 168, "PBEsol": 135}}, "meV_per_%_of_strain_under_uniaxial_stress": {"[1 0 0]": {"r²SCAN": -41, "HSE06": -22, "PBEsol": -34}}}, "classical_rates_with_an_assumed_prefactor_of_1e13_per_s": {"at_400_°C": {"log10_of_hops_per_s": {"r²SCAN": -14.7, "HSE06": -14.9, "PBEsol": -14.4}, "factor_at_1_GPa_of_pressure": {"r²SCAN": 0.23, "HSE06": 0.3, "PBEsol": 0.23}, "range_of_the_methods_in_decades": 0.5}, "at_1000_°C": {"log10_of_hops_per_s": {"r²SCAN": -1.7, "HSE06": -1.8, "PBEsol": -1.5}, "factor_at_1_GPa_of_pressure": {"r²SCAN": 0.46, "HSE06": 0.53, "PBEsol": 0.46}, "range_of_the_methods_in_decades": 0.3}}}, "agreement_of_the_methods": "Each of the defect's volumes and slopes has 3 methods. Of the 7 that aren't close to zero, they agree on every sign, and their range is a median 19% of the largest size.", "series_in_r²SCAN": {"hydrostatic_pressure": {"volume_change_%": [-1.5, 0.0, 1.5], "pressure_GPa": [2.81, 0.0, -3.03], "lowest_form": {"mean_distance_from_Pd_to_its_4_nearest_O_Å": [1.99, 1.993, 1.996]}, "saddle": {"mean_distance_from_Pd_to_its_3_nearest_O_Å": [1.989, 1.99, 1.991]}, "barrier_eV": [3.975, 3.706, 3.477]}, "biaxial_strain_on_(0 0 1)": {"strain_%": [-2.0, -1.0, 0.0, 1.0, 2.0], "stress_GPa": [-8.93, -4.41, 0.0, 4.25, 8.31], "volume_change_per_unit_strain": 1.05, "lowest_form": {"mean_distance_from_Pd_to_its_4_nearest_O_Å": [1.994, 1.993, 1.993, 1.993, 1.993]}, "saddle": {"mean_distance_from_Pd_to_its_3_nearest_O_Å": [1.983, 1.987, 1.99, 1.991, null]}, "barrier_eV": [3.277, 3.513, 3.706, 3.858, null]}, "uniaxial_stress_along_[1 0 0]": {"strain_%": [-1.0, 0.0, 1.0], "stress_GPa": [-2.36, 0.0, 2.48], "volume_change_per_unit_strain": 0.52, "lowest_form": {"mean_distance_from_Pd_to_its_4_nearest_O_Å": [1.995, 1.993, 1.991]}, "saddle": {"mean_distance_from_Pd_to_its_3_nearest_O_Å": [1.988, 1.99, 1.992]}, "barrier_eV": [3.752, 3.706, 3.672]}}, "run_times": ["r²SCAN relaxation and search for lower states of the perfect supercell, in the DFT code (144 atoms): 178 s on 16 vCPUs (AMD EPYC).", "r²SCAN relaxation and search for lower states, in the DFT code (145 atoms): 206 s on 16 vCPUs (Intel Xeon).", "r²SCAN relaxations and searches for lower states under strain of the perfect supercell, in the DFT code, 3 runs (144 atoms): 237 to 475 s each on 16 vCPUs (AMD EPYC).", "r²SCAN relaxations and searches for lower states under strain, in the DFT code (145 atoms): 3,702 s on 16 vCPUs (Intel Xeon).", "r²SCAN saddle search and search for lower states, in the DFT code (145 atoms): 1,194 s on 16 vCPUs (Intel Xeon).", "r²SCAN saddle searches and searches for lower states under strain, in the DFT code (145 atoms): 3,460 s on 16 vCPUs (AMD EPYC).", "HSE06 relaxation and search for lower states of the perfect supercell, in the DFT code (144 atoms): 42 s on one H200.", "HSE06 relaxation and search for lower states, in the DFT code (145 atoms): 45 s on one H200.", "HSE06 saddle search and search for lower states, in the DFT code (145 atoms): 54 s on one H200.", "PBEsol relaxation and search for lower states of the perfect supercell, in the DFT code (144 atoms): 105 s on 8 vCPUs (AMD EPYC).", "PBEsol relaxation and search for lower states, in the DFT code (145 atoms): 344 s on 8 vCPUs (Intel Xeon).", "PBEsol saddle search and search for lower states, in the DFT code (145 atoms): 338 s on 8 vCPUs (Intel Xeon)."]}